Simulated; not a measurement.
{"formula": "Yb2S3", "space_group": "Pnma", "property": "orbital make-up of the electronic states", "method": {"name": "r²SCAN, with Löwdin's projections of the states", "program": "our DFT code", "known_error": "In our tests on 61 crystals, our DFT code and VASP agreed within 0.05 eV on a centre and 1 point on a share nine times in ten, but another choice of orbitals often changes a share by 10 to 60% of itself, and typically moves a centre by 0.1 eV, or by 0.3 for an early metal's d and 0.7 for a metal's p."}, "notes": ["Our DFT code projects the states on free atoms' orbitals, made orthogonal by Löwdin's method, and our own script averages over energy, so counts and shares are approximate.", "A shell's centre is the mean energy of the middle 80% of its filled states, over all its element's atoms, and its marks are the means around their 10% and 90% points. Its count includes its share of the bonds, so a formally empty shell has one too.", "Energies are from the Fermi level, and states are counted down to −12 eV, or −17 for Yb 5d and S 3p. A shell may have gaps between its marks, so its centre is a mean and needn't be a level. Weight in a distant band can pull a mark far out, and the centre too.", "Densities of states are of both spins, and are converged to about 5%, except beside narrow peaks and in dips. Those at the Fermi level are averaged over about 0.1 eV, so beside a steep edge they take in its tail.", "The rest of the states lies in shells that aren't named, such as most elements' outer s, or in no orbital, as between the atoms. Most metals' empty p shells aren't projected on, so their neighbours' counts and shares take in part of that weight.", "The d shell of Yb is wide enough to take in part of the neighbours' states, so its weight in the filled states and at the Fermi level can be too high.", "These states are calculated without spin–orbit coupling, which would split Yb 4f.", "The remaining notes are on the crystal's structure and ground state.", "r²SCAN binds trivalent Yb too weakly, by about 0.6 eV for each Yb atom beyond its usual error, and divalent YbCl₂ by 0.4, in our tests against measurement. It also puts Yb's filled 4f levels too high, which narrows the gap of a compound of divalent Yb or closes it.", "r²SCAN can give a metal moments that are too large, or that the real one lacks, and can choose the wrong order."], "caution": "The crystal's structure or ground state is in some doubt; see the notes after the results.", "values": {"filled_shells": {"Yb 5d": {"electrons_per_atom": 1.9, "centre_eV": null, "lower_mark_eV": null, "upper_mark_eV": -1.0}, "Yb 4f": {"electrons_per_atom": 13.3, "centre_eV": -1.52, "lower_mark_eV": -2.2, "upper_mark_eV": -0.8}, "S 3p": {"electrons_per_atom": 4.6, "centre_eV": -2.25, "lower_mark_eV": -4.0, "upper_mark_eV": -0.6}}, "states_at_the_fermi_level_per_eV_per_atom": 0.81, "mean_states_per_eV_per_atom_in_ranges_from_the_fermi_level": {"−1.5 to 0 eV": 1.92, "−0.3 to 0 eV": 0.47, "0 to 0.3 eV": 1.23, "0 to 1.5 eV": 0.26}, "shares_at_the_fermi_level_percent": {"Yb 4f": 73, "S 3p": 23, "Yb 5d": 3, "the rest": 1}, "states_at_the_fermi_level_per_eV_per_atom_of_its_element": {"Yb 5d": 0.058, "Yb 4f": 1.47, "S 3p": 0.3}}, "structure": {"cell": {"a": 10.541, "b": 3.834, "c": 10.369}, "sites": [["Yb", "4c", -0.0065, 0.25, 0.1875], ["Yb", "4c", 0.3128, 0.25, -0.0044], ["S", "4c", 0.0478, 0.25, 0.6298], ["S", "4c", 0.2306, 0.25, 0.3062], ["S", "4c", 0.3783, 0.25, 0.557]], "relaxed_in": "r²SCAN", "starting_structure": "a calculated one from the Materials Project"}, "ground_state": {"method": "r²SCAN", "program": "our DFT code", "energy_above_hull_meV_per_atom": 77, "magnetic_order": "antiferromagnetic", "kind_of_order_is_decided_in_this_method": false}, "notes_on_the_results": {"notes": ["Part of Yb 5d lies far down, among the s bands, which pull its lower mark down to −12.2 eV, and can pull its centre too, which comes out at −4.85 eV, so neither is given as a value.", "Within 1.5 eV of the Fermi level the density of states, per eV and atom and averaged over about 0.1 eV, is highest (4.69) at −0.90 eV. It stays above half of that from −1.08 to −0.73 eV. Within 1.5 eV of the Fermi level it is lowest (0.000) at +1.05 eV.", "The remaining notes are on the crystal's structure and ground state.", "The crystal's relaxation moved far from the starting structure.", "The magnetic order is undecided, since the lowest states are too close to rank with confidence.", "With an open 4f shell on Yb, the crystal may really have a gap: in our tests r²SCAN left none in NaYbS₂, to which HSE06 gave 2.2 eV."]}, "run_times": {"this_property": ["Our DFT code, r²SCAN single point with density of states (40 atoms, 80 k-points, 441-point k-mesh for the density of states, spin-polarised): 23 min on 16 vCPUs (AMD EPYC)."]}}